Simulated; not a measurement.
{"formula": "LaNiC2", "space_group": "Amm2", "property": "relaxed structure and ground state", "method": {"name": "LDA", "program": "dft", "in_general": "The crystal is relaxed with density functional theory in a plane-wave PAW code, using LDA, the local density approximation, with spin. DFT starts from a learned potential's guess (PET-MAD or PET-OMat) where that lies near the starting structure, and from the starting structure too where the guess goes far. A few collinear magnetic orders are tried wherever a moment survives, and the relaxation keeps the starting symmetry unless such an order lowers it. All this is at 0 K, for perfectly ordered crystals, without zero-point energy, spin–orbit coupling, a Hubbard U or long-range dispersion forces.", "caveats": ["Its PAW files were made for PBE, and in tests two programs' LDA formation energies typically differed by 0.01 eV per atom, and by 0.02 in oxides."]}, "structure": {"cell": {"a": 3.929, "b": 4.491, "c": 5.972}, "sites": [["La", "2a", 0, 0, 0], ["Ni", "2b", 0.5, 0, 0.3893], ["C", "4e", 0.5, 0.151, 0.6997]], "relaxed_in": "LDA", "starting_structure": "a calculated one from the Materials Project", "before_relaxation": {"space_group": "Amm2", "cell": {"a": 3.997, "b": 4.539, "c": 6.119}, "sites": [["La", "2a", 0, 0, 0], ["Ni", "2b", 0.5, 0, 0.389], ["C", "4e", 0.5, 0.1496, 0.6991]]}}, "values": {"volume_Å3_per_atom": 13.17, "density_g_per_cm3": 6.98, "formation_energy_eV_per_atom": -0.301, "band_gap_eV": 0.0, "magnetic_order": "none"}, "notes_on_the_results": {"notes": ["Relaxed LaNiC₂: space group Amm2, 4 atoms in the primitive cell, 13.17 Å³ per atom, 6.98 g/cm³", "Neighbours: La has 8 C (4 at 2.75 and 4 at 2.78 Å), 6 Ni (2 at 3.04 and 4 at 3.06 Å) and 4 La at 3.74 Å [4 more C at 3.72 Å]. Ni has 4 C (2 at 1.93 and 2 at 1.97 Å) and 6 La (2 at 3.04 and 4 at 3.06 Å). C has 1 C at 1.36 Å, 2 Ni at 1.93 and 1.97 Å and 4 La (2 at 2.75 and 2 at 2.78 Å). The shortest Ni–Ni distance is 3.74 Å.", "Formation energy: −0.301 eV per atom, from double hcp La (space group P6_3/mmc), ferromagnetic fcc Ni (space group Fm-3m) and graphite (space group P6_3/mmc).", "Magnetism: no moments. No lower state came from starting with parallel or opposed spins.", "Band gap (LDA): none, so it is a metal. The density of states at the Fermi level, averaged over about 0.1 eV, is 0.54 per eV per atom."]}, "run_times": {"this_calculation": ["LDA single point, 11 runs: from 4 s (4 atoms, 150 k-points, spin-polarised) to 11 s (8 atoms, 300 k-points, spin-polarised, light settings) on 4 vCPUs (AMD EPYC), summing to 81 s.", "LDA relaxation (4 atoms, 672 k-points, 5 steps): 10 s on 4 vCPUs (AMD EPYC).", "LDA relaxation (4 atoms, 4,212 k-points, 5 steps): 12 s on 16 vCPUs (AMD EPYC).", "LDA single point with band energies (4 atoms, 810 k-points, bands at 620 k-points): 10 s on 4 vCPUs (AMD EPYC).", "Together these used 9.9 vCPU-minutes."]}}